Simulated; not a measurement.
{"material": "amorphous SiO₂/largely crystalline HfO₂ with an oxide layer of 50% C and 50% Dy", "family": "dipole layers between amorphous silica and largely crystalline hafnia", "design": {"dopant": "Dy", "codopant": "C", "share": 50}, "added_cations_1e14_per_cm2": {"C": 3.63, "Dy": 3.63}, "method": "Learned potentials made this structure. NEP89 quenched the two films, and PET-MAD relaxed them, and then, with every mass set to 25 u, melted the middle of the stack at 5000 K, held it at 3200 K for 4.5 ps, cooled it to 1400 K in 9 ps and then to 100 K, and relaxed it. r²SCAN in our DFT code at 500 eV (PAW, Γ point, dipole correction) then relaxed it for up to 12 steps, towards 0.12 eV/Å. Atoms tagged 0 stayed where the potentials put them, and those tagged 2 moved as one body. The undoped stacks' and crystalline oxides' values were calculated beforehand in our DFT code, with the same PAW files. A threshold shift is the vacuum step of a blank, which is the same stack with a layer of HfO₂, less this stack's. The learned potential is poor for open 4f shells, so it melted Y in place of Dy, and only the DFT relaxation tells the two apart. There Dy is trivalent, with its 4f electrons held in the core, so their levels are left out of the gap. In trials with C alone, no chain of bonds joined the silica to the hafnia in 12 of 16 cells. The shift of such a cell is that of two separate faces with the oxide between them, and not of a bonded gate stack. About half of the carbon was free CO₂.", "check_against_measurements": "This method missed its check: for six elements, differences between mean shifts were 0.32 V off, where 0.25 was allowed and predicting no change gives 0.44. That supports a large change's direction, and not its size. The other quantities are unchecked. No measured shift was compared for C. Measured with Dy alone, in other stacks: about −0.25 V from a 1 nm cap, of which an unknown share reached the interface (Van Elshocht et al., Journal of Vacuum Science and Technology B 27, 209, 2009).", "limits": "There is no silicon channel, gate metal or fixed charge, and the layer was put at the interface by hand. The potentials have no explicit long-range electrostatics. PET-MAD's energies favour large dipoles more than r²SCAN's do, so it probably exaggerates differences between layers. The slab's free faces can set its gap. The melt's height is fixed by an assumed volume for each oxide, which the added thickness mostly repeats.", "note": "This is one small glass. Its step scatters from glass to glass by 0.6 to 1.2 V, depending on the layer, so only the mean of many is a prediction. A state's shares are as our DFT code divides it among the atoms, and another division would give other shares.", "caution": "Some of these results are doubtful; see the notes after them.", "zero_of_the_shifts": "The blank only adds HfO₂ to HfO₂, which should shift nothing, yet its vacuum step lies 0.26 ± 0.05 V from that of the stack with no layer, for an unknown cause. So the zero of these shifts is unsure by about that much, and those from the blank were mostly more negative than the measured ones.", "threshold_shift_of_all_cells_V": {"mean": -0.302, "standard_error": 0.087, "cells": 124, "mean_from_the_stack_with_no_layer": -0.033}, "r2SCAN": {"vacuum_step_hafnia_less_silica_eV": -2.015, "slab_gap_eV": 3.952, "highest_filled_state_shares": {"O": 0.95, "Si": 0.04, "Hf": 0.0, "C": 0.0, "Dy": 0.01}, "lowest_empty_state_shares": {"O": 0.39, "Si": 0.0, "Hf": 0.61, "C": 0.0, "Dy": 0.0}, "threshold_shift_V": 0.19, "largest_force_left_eV_per_angstrom": 0.097, "dopants": {"C": {"effective_coordination_number": 2.42, "oxygen_bond_angstrom": 1.217, "share_of_its_oxygens_on_Si": 0.1, "share_of_its_oxygens_on_Hf": 0.3}, "Dy": {"effective_coordination_number": 4.72, "oxygen_bond_angstrom": 2.182, "share_of_its_oxygens_on_Si": 0.32, "share_of_its_oxygens_on_Hf": 0.53}}, "Si_O_Si_bridges": 45, "oxygens_on_one_Si": 6, "O_O_bonds": 0}, "structure_from_the_learned_potentials": {"cell_angstrom": [10.5, 10.5, 30.0], "elements": "O Si O O O O O O Si Si O O O Si O O O Si O O Si O O O Si Si O Si Si Si Si O O O O O O Si Si O Si O Si O O O O O Si Si O O O Si O O O Si O O Si O Si O O Si Si O O O O O Hf O O O Hf O O O O O O O O O Hf O Hf O O O O O O O Hf O O O O O Hf O Hf O O O Hf O Hf Hf Hf O O O Hf O Hf Hf O O O Hf Hf O Hf O Hf O O Hf O O O Hf O Hf Hf Hf O Hf O O O O C Dy Dy C O Dy O O O O O Dy O C O O O O O C", "tags": "1100001100011111010100011011000110001000100101011100010010010101011010002121112222112222121221221112211112122222121211112112212221221111121221111111111111111111111111", "positions_angstrom": [[0.403, 4.243, 12.143], [0.809, 1.12, 9.434], [7.84, 9.416, 5.825], [8.157, 5.403, 7.614], [1.144, 0.239, 6.071], [3.814, 4.537, 5.812], [6.427, 8.818, 10.489], [6.707, 0.879, 9.889], [5.002, 1.686, 6.347], [2.759, 5.348, 6.775], [5.724, 2.92, 5.601], [4.976, 1.663, 12.728], [4.309, 10.264, 9.877], [4.558, 0.156, 13.099], [9.674, 6.553, 12.073], [6.313, 6.899, 12.299], [7.448, 3.324, 9.122], [10.356, 5.388, 11.077], [1.737, 1.59, 8.193], [3.191, 10.298, 12.296], [8.158, 5.497, 5.986], [0.932, 2.723, 5.873], [3.029, 6.828, 6.193], [9.229, 4.909, 10.034], [9.613, 8.19, 11.89], [9.995, 9.21, 8.877], [9.739, 8.582, 10.328], [1.256, 2.858, 11.899], [6.322, 9.556, 6.391], [4.019, 7.942, 6.809], [8.679, 4.283, 8.664], [5.236, 5.722, 10.188], [2.878, 8.203, 10.855], [1.177, 5.092, 6.673], [6.14, 9.698, 8.009], [0.122, 8.522, 5.828], [0.974, 1.816, 13.079], [4.744, 5.787, 8.671], [5.435, 4.437, 6.056], [9.903, 0.354, 8.926], [5.174, 5.788, 11.835], [5.652, 0.36, 5.73], [0.051, 3.935, 6.451], [5.417, 4.232, 12.333], [9.838, 3.474, 7.846], [5.019, 2.796, 10.262], [8.956, 8.503, 7.864], [1.671, 0.04, 10.288], [3.005, 9.742, 10.695], [6.193, 2.298, 9.264], [4.578, 7.365, 8.245], [5.369, 8.294, 5.977], [9.338, 4.465, 5.497], [6.634, 8.472, 12.049], [8.583, 6.984, 5.586], [2.973, 9.179, 6.718], [0.627, 2.351, 10.46], [1.333, 9.26, 6.675], [5.412, 1.902, 7.892], [2.903, 3.125, 11.816], [9.041, 8.372, 6.242], [5.7, 9.531, 12.93], [1.845, 1.586, 6.574], [8.184, 8.735, 12.451], [5.596, 4.886, 7.618], [4.533, 2.969, 11.796], [5.886, 10.015, 9.551], [3.397, 1.702, 6.164], [0.39, 8.764, 12.712], [3.217, 5.222, 8.357], [0.969, 8.95, 8.232], [6.674, 5.241, 5.357], [6.521, 7.779, 24.217], [4.308, 0.918, 18.918], [10.478, 6.04, 24.59], [1.359, 9.482, 20.819], [10.246, 8.614, 16.96], [9.623, 2.555, 20.922], [2.419, 9.537, 24.637], [5.224, 9.528, 24.586], [2.738, 4.281, 22.813], [0.018, 4.292, 22.627], [8.333, 9.287, 17.086], [6.721, 2.492, 20.875], [2.42, 6.031, 24.631], [7.994, 0.782, 22.826], [6.52, 0.78, 24.213], [7.666, 9.533, 24.643], [0.143, 4.487, 20.513], [0.025, 0.783, 22.63], [6.418, 8.262, 18.7], [10.47, 2.544, 24.581], [2.744, 0.782, 22.822], [6.66, 9.51, 20.804], [5.275, 7.773, 22.628], [7.996, 7.786, 22.832], [7.992, 9.576, 19.233], [4.267, 4.272, 18.864], [8.211, 7.075, 14.735], [5.267, 4.278, 22.621], [2.414, 2.536, 24.632], [6.933, 0.83, 18.966], [5.577, 0.726, 20.525], [9.295, 9.518, 20.946], [3.176, 2.535, 19.265], [0.026, 7.798, 22.637], [1.682, 1.222, 19.385], [7.99, 4.288, 22.82], [3.858, 6.03, 23.104], [7.661, 2.533, 24.632], [9.108, 6.036, 23.116], [1.27, 4.285, 24.21], [2.935, 5.851, 19.076], [5.273, 0.775, 22.625], [0.438, 9.846, 15.686], [5.223, 6.024, 24.582], [5.344, 7.84, 20.43], [9.132, 7.716, 19.013], [0.136, 7.897, 20.429], [8.059, 5.852, 18.996], [5.219, 2.531, 24.579], [6.932, 4.067, 18.982], [4.154, 9.569, 20.927], [1.276, 7.786, 24.22], [1.271, 0.785, 24.215], [4.104, 5.935, 20.92], [3.86, 9.532, 23.109], [7.666, 6.029, 24.641], [9.104, 2.537, 23.107], [9.388, 6.053, 20.977], [10.476, 9.544, 24.601], [3.854, 2.532, 23.102], [4.098, 2.577, 20.98], [3.209, 10.064, 16.687], [3.839, 7.656, 19.008], [8.134, 2.465, 19.369], [6.603, 6.135, 20.429], [6.516, 4.28, 24.209], [0.184, 0.612, 20.545], [9.112, 9.536, 23.121], [2.745, 7.784, 22.825], [5.592, 4.324, 20.494], [1.762, 3.984, 19.44], [1.336, 6.283, 20.236], [3.836, 6.19, 12.542], [2.34, 6.08, 17.082], [8.518, 5.944, 14.714], [6.71, 7.977, 16.615], [1.958, 6.936, 12.289], [4.052, 9.947, 15.796], [8.231, 1.55, 14.844], [2.835, 9.68, 19.063], [1.153, 6.068, 10.507], [7.53, 6.141, 17.177], [3.782, 0.129, 14.616], [9.396, 0.717, 19.025], [8.809, 4.836, 14.659], [1.298, 10.411, 13.846], [9.41, 4.275, 18.975], [8.231, 1.999, 15.902], [5.107, 9.274, 15.801], [0.352, 6.789, 16.328], [2.08, 6.662, 14.922], [8.232, 2.47, 16.966], [0.938, 8.667, 18.506], [1.628, 6.506, 16.067]]}, "structure_after_r2SCAN": {"cell_angstrom": [10.5, 10.5, 30.0], "elements": "O Si O O O O O O Si Si O O O Si O O O Si O O Si O O O Si Si O Si Si Si Si O O O O O O Si Si O Si O Si O O O O O Si Si O O O Si O O O Si O O Si O Si O O Si Si O O O O O Hf O O O Hf O O O O O O O O O Hf O Hf O O O O O O O Hf O O O O O Hf O Hf O O O Hf O Hf Hf Hf O O O Hf O Hf Hf O O O Hf Hf O Hf O Hf O O Hf O O O Hf O Hf Hf Hf O Hf O O O O C Dy Dy C O Dy O O O O O Dy O C O O O O O C", "tags": "1100001100011111010100011011000110001000100101011100010010010101011010002121112222112222121221221112211112122222121211112112212221221111121221111111111111111111111111", "positions_angstrom": [[0.358, 4.241, 12.153], [0.796, 1.139, 9.424], [7.84, 9.416, 5.825], [8.157, 5.403, 7.614], [1.144, 0.239, 6.071], [3.814, 4.537, 5.812], [6.41, 8.832, 10.465], [6.682, 0.9, 9.905], [5.002, 1.686, 6.347], [2.759, 5.348, 6.775], [5.724, 2.92, 5.601], [4.955, 1.67, 12.597], [4.294, 10.285, 9.818], [4.596, 0.163, 13.002], [9.695, 6.571, 12.05], [6.39, 6.91, 12.265], [7.448, 3.324, 9.122], [10.348, 5.378, 11.071], [1.737, 1.59, 8.193], [3.248, 10.181, 12.232], [8.158, 5.497, 5.986], [0.932, 2.723, 5.873], [3.029, 6.828, 6.193], [9.208, 4.924, 10.034], [9.632, 8.201, 11.872], [9.995, 9.21, 8.877], [9.756, 8.569, 10.314], [1.241, 2.896, 11.852], [6.322, 9.556, 6.391], [4.019, 7.942, 6.809], [8.679, 4.283, 8.664], [5.253, 5.738, 10.184], [2.812, 8.195, 10.668], [1.177, 5.092, 6.673], [6.14, 9.698, 8.009], [0.122, 8.522, 5.828], [1.002, 1.838, 13.021], [4.744, 5.787, 8.671], [5.435, 4.437, 6.056], [9.903, 0.354, 8.926], [5.205, 5.833, 11.821], [5.652, 0.36, 5.73], [0.051, 3.935, 6.451], [5.365, 4.269, 12.331], [9.838, 3.474, 7.846], [5.008, 2.868, 10.211], [8.956, 8.503, 7.864], [1.666, 0.093, 10.315], [2.995, 9.733, 10.609], [6.186, 2.314, 9.253], [4.578, 7.365, 8.245], [5.369, 8.294, 5.977], [9.338, 4.465, 5.497], [6.672, 8.488, 12.01], [8.583, 6.984, 5.586], [2.973, 9.179, 6.718], [0.601, 2.393, 10.42], [1.333, 9.26, 6.675], [5.412, 1.902, 7.892], [2.882, 3.182, 11.756], [9.041, 8.372, 6.242], [5.763, 9.553, 12.912], [1.845, 1.586, 6.574], [8.214, 8.788, 12.408], [5.596, 4.886, 7.618], [4.507, 3.017, 11.735], [5.877, 10.038, 9.534], [3.397, 1.702, 6.164], [0.42, 8.769, 12.673], [3.217, 5.222, 8.357], [0.969, 8.95, 8.232], [6.674, 5.241, 5.357], [6.675, 8.109, 23.992], [4.447, 1.231, 18.686], [10.631, 6.37, 24.365], [1.488, 9.812, 20.604], [10.332, 8.758, 16.83], [9.764, 2.878, 20.704], [2.573, 9.866, 24.412], [5.378, 9.858, 24.362], [2.892, 4.611, 22.588], [0.172, 4.622, 22.402], [8.456, 9.577, 16.88], [6.868, 2.817, 20.652], [2.574, 6.36, 24.406], [8.148, 1.112, 22.601], [6.674, 1.109, 23.988], [7.82, 9.863, 24.418], [0.292, 4.811, 20.297], [0.179, 1.113, 22.405], [6.567, 8.55, 18.481], [10.624, 2.874, 24.356], [2.898, 1.111, 22.597], [6.792, 9.836, 20.572], [5.429, 8.103, 22.403], [8.15, 8.116, 22.607], [8.12, 9.906, 19.002], [4.411, 4.604, 18.644], [8.41, 7.278, 14.609], [5.421, 4.608, 22.396], [2.568, 2.865, 24.407], [7.07, 1.162, 18.739], [5.708, 1.055, 20.293], [9.431, 9.84, 20.718], [3.328, 2.855, 18.999], [0.18, 8.127, 22.412], [1.834, 1.553, 19.204], [8.144, 4.617, 22.595], [4.012, 6.36, 22.879], [7.815, 2.862, 24.407], [9.262, 6.366, 22.891], [1.424, 4.615, 23.985], [3.065, 6.168, 18.896], [5.427, 1.105, 22.4], [0.552, 9.977, 15.577], [5.377, 6.354, 24.357], [5.488, 8.16, 20.2], [9.278, 8.04, 18.794], [0.281, 8.216, 20.218], [8.208, 6.163, 18.806], [5.373, 2.861, 24.354], [7.078, 4.392, 18.763], [4.294, 9.899, 20.708], [1.43, 8.116, 23.995], [1.425, 1.115, 23.99], [4.247, 6.249, 20.71], [4.013, 9.862, 22.884], [7.82, 6.359, 24.416], [9.258, 2.866, 22.882], [9.523, 6.378, 20.754], [10.63, 9.874, 24.376], [4.008, 2.862, 22.877], [4.234, 2.894, 20.734], [3.221, 10.308, 16.58], [3.967, 7.968, 18.812], [8.278, 2.79, 19.154], [6.736, 6.452, 20.221], [6.67, 4.61, 23.984], [0.317, 0.946, 20.325], [9.266, 9.866, 22.896], [2.898, 8.114, 22.6], [5.728, 4.642, 20.267], [1.923, 4.299, 19.271], [1.479, 6.59, 20.077], [3.906, 6.341, 12.534], [2.419, 6.276, 16.92], [8.661, 6.129, 14.639], [6.862, 8.262, 16.386], [1.985, 6.977, 12.183], [4.063, 10.108, 15.706], [8.402, 1.686, 14.711], [2.951, 9.989, 18.882], [1.169, 5.992, 10.479], [7.722, 6.455, 16.985], [3.816, 0.229, 14.503], [9.539, 1.035, 18.803], [8.908, 5.008, 14.615], [1.37, 10.437, 13.72], [9.568, 4.599, 18.762], [8.452, 2.211, 15.735], [5.089, 9.398, 15.757], [0.432, 6.938, 16.167], [2.147, 6.803, 14.751], [8.491, 2.779, 16.755], [1.106, 8.863, 18.314], [1.703, 6.672, 15.902]]}, "notes_on_the_results": {"known_limit": "Where our DFT code holds a lanthanide's 4f shell in the core, it uses pslibrary's PAW files with an added f projector. That projector was set by agreement with VASP, so a repeat in VASP isn't wholly independent. "}, "run_times": ["melt and quench of 2 cells with the learned potential PET-MAD, 64 runs (166 atoms): 3,417 to 6,874 s each on 4 vCPUs (AMD EPYC, Intel Xeon).", "r²SCAN relaxation in our DFT code, 124 runs (166 atoms): 164 to 922 s each on 16 vCPUs (AMD EPYC, Intel Xeon).", "HSE06 single point in our DFT code, 4 runs (166 atoms): 474 to 797 s each on 16 vCPUs (AMD EPYC, Intel Xeon)."]}